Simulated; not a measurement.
{"formula": "LaMoN3", "space_group": "C2/c", "property": "Seebeck coefficient against doping and temperature", "of": {"carriers": "electrons"}, "method": {"name": "Boltzmann equation at a constant relaxation time, on HSE06's bands with spin–orbit coupling, as our own script fitted them to its levels and r²SCAN's", "program": "The DFT code and BoltzTraP2 26.3.1", "known_error": "In our only tests with gaps over 1 eV in r²SCAN, on three oxides and TiCoSb, whose gaps reach 2.2 eV, it fell short of all 14 measured coefficients, typically by a third."}, "notes": ["BoltzTraP2 interpolated the bands from 298 k-points that symmetry leaves distinct, and misses further points near the edges by about 2 meV.", "Each mass is that of one parabolic band with as many electrons and the same conductivity or Seebeck coefficient.", "The values without an axis are for grains of all orientations side by side. In so low a symmetry the axes are the conductivity's principal ones, which are found anew at each doping and temperature.", "While one sign of carrier conducts, the coefficient depends on how the relaxation time changes with energy, and not on its length. The second set of values has scattering in proportion to the density of states, which in doped crystals missed measurements by more, nearly always falling short, and sometimes had the wrong sign.", "The highest power factor is sought among the dopings of 10¹⁷ to 10²¹ per cm³ that give the coefficient the carriers' own sign, and leave the Fermi level within 0.5 eV of the gap.", "Doping only moves the Fermi level in the static crystal's bands, which is crude at 10²¹ per cm³. Phonon drag and polarons are left out, and whether the crystal can be so doped or so heated isn't calculated.", "The remaining notes are on the crystal's structure and ground state.", "The gap in r²SCAN is typically 20 to 30% too narrow, by our tests."], "values": {"net_doping_per_cm3": [1e+18, 1e+19, 1e+20, 1e+21], "seebeck_coefficient_microvolt_per_K": {"300 K": [-654, -456, -264, -92], "600 K": [-734, -536, -338, -146], "900 K": [-777, -579, -381, -186]}, "seebeck_coefficient_with_scattering_by_density_of_states_microvolt_per_K": {"300 K": [-564, -367, -180, -35], "600 K": [-674, -476, -280, -102], "900 K": [-735, -537, -340, -154]}, "seebeck_coefficient_by_axis_microvolt_per_K": {"best conducting": {"300 K": [-655, -457, -264, -91], "600 K": [-729, -531, -333, -138], "900 K": [-765, -567, -369, -171]}, "second": {"300 K": [-641, -443, -250, -109], "600 K": [-750, -552, -355, -164], "900 K": [-797, -599, -401, -208]}, "third": {"300 K": [-665, -468, -276, -77], "600 K": [-732, -534, -337, -154], "900 K": [-791, -592, -395, -206]}}, "conductivity_over_relaxation_time_1e18_per_ohm_m_s": {"300 K": [0.016, 0.16, 1.5, 11], "600 K": [0.0097, 0.097, 0.95, 7.7], "900 K": [0.0069, 0.069, 0.68, 5.9]}, "conductivity_over_relaxation_time_by_axis_1e18_per_ohm_m_s": {"best conducting": {"300 K": [0.031, 0.3, 2.9, 22], "600 K": [0.018, 0.18, 1.8, 14], "900 K": [0.013, 0.12, 1.2, 10]}, "second": {"300 K": [0.0092, 0.092, 0.87, 6.8], "600 K": [0.0058, 0.058, 0.57, 4.9], "900 K": [0.0045, 0.045, 0.45, 4.1]}, "third": {"300 K": [0.0086, 0.086, 0.83, 5.6], "600 K": [0.0052, 0.051, 0.5, 3.9], "900 K": [0.0038, 0.038, 0.37, 3.3]}}, "fermi_level_above_the_conduction_band_bottom_eV": {"300 K": [-0.13, -0.07, -0.01, 0.08], "600 K": [-0.33, -0.21, -0.09, 0.04], "900 K": [-0.56, -0.38, -0.2, 0.0]}, "conductivity_mass_in_electron_masses": {"300 K": [1.7, 1.8, 1.8, 2.5], "600 K": [2.9, 2.9, 3.0, 3.6], "900 K": [4.1, 4.1, 4.1, 4.7]}, "seebeck_mass_in_electron_masses": {"300 K": [3.5, 3.5, 3.5, 3.3], "600 K": [3.2, 3.2, 3.2, 2.9], "900 K": [3.0, 3.0, 3.0, 2.8]}, "highest_power_factor_over_relaxation_time_1e10_W_per_m_K2_s": {"300 K": 14, "600 K": 18, "900 K": 21}, "doping_at_that_power_factor_per_cm3": {"300 K": 3e+20, "600 K": 6e+20, "900 K": 1e+21}, "seebeck_coefficient_at_that_power_factor_microvolt_per_K": {"300 K": -169, "600 K": -190, "900 K": -189}, "gap_of_these_bands_eV": 3.09}, "structure": {"cell": {"a": 10.797, "b": 10.099, "c": 6.294, "beta": 107.72}, "sites": [["La", "4e", 0, 0.0927, 0.25], ["La", "4e", 0, 0.6833, 0.25], ["Mo", "8f", 0.2093, 0.4102, 0.2539], ["N", "8f", 0.1149, 0.112, 0.6545], ["N", "8f", 0.1333, 0.2594, 0.1453], ["N", "8f", 0.1506, 0.4778, 0.4986]], "relaxed_in": "r²SCAN", "starting_structure": "a calculated one from the Materials Project"}, "ground_state": {"method": "r²SCAN", "program": "dft", "energy_above_hull_meV_per_atom": 0, "magnetic_order": "none"}, "notes_on_the_results": {"notes": ["The bands are r²SCAN's, corrected by a fit to HSE06's own levels at 48 k-points. Near the edges the fit misses a point that is left out of it by about 9 meV, on average.", "The bands have a gap of 3.09 eV, against a gap of 2.42 eV in r²SCAN with spin–orbit coupling. HSE06 places f bands only roughly, so these results would be unreliable if the narrow f bands of La lay near a band edge, which this calculation doesn't tell.", "Within 0.3 eV of their bottom, the conduction bands have minima at a point near k = (0.83, 0, −0.13) (2 valleys), at a point near k = (0.27, 0, −0.25) (2 valleys, 0.03 eV higher), at a point near k = (0, 0.53, 0) (2 valleys, 0.22 eV higher) and at a point near k = (0.03, 0, 0.37) (2 valleys, 0.25 eV higher). Here k is in the reciprocal axes of the conventional cell. Valleys with a barrier of under 15 meV between them count as one."]}, "run_times": {"this_property": ["r²SCAN+SOC single point with band energies, 7 runs (20 atoms, 36 k-points): from 16 s (bands at 6 k-points) to 2.0 min (bands at 78 k-points) on 16 vCPUs (Intel Xeon), summing to 7.9 min.", "Gaussian-process model of a hybrid's correction to the bands, 4 runs: 2 to 5 s each on 4 vCPUs (AMD EPYC), summing to 12 s.", "HSE06+SOC single point with band energies, 3 runs (20 atoms, 12 k-points, light settings): from 2.4 min to 3.3 min (both of those: bands at 12 k-points) on 32 vCPUs (Intel Xeon), summing to 8.2 min.", "BoltzTraP2, band interpolation and Boltzmann transport (20 atoms, 17 bands, 298 irreducible k-points): 7 s on 4 vCPUs (AMD EPYC).", "BoltzTraP2, band interpolation and search for valleys (20 atoms, 17 bands, 298 irreducible k-points): 4 s on 4 vCPUs (AMD EPYC).", "Together these used 6.5 vCPU-hours."]}}